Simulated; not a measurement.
{"step": "SiF2* → SiF* + F*", "face": "CoSi(100)", "about": "Part of a network of reactions for the thermal atomic layer deposition of CoSi on itself. The slab was cut from the crystal at rev-vdW-DF2's lattice (a = 4.419 Å), and is 7.5 Å thick, with its lowest 50% of atoms held and Co and Si outermost. In rev-vdW-DF2 it had the lowest surface energy, by only 1 to 3%, of 29 endings of 6 low-index faces that aren't polar, each in its smallest cell, at chemical potentials midway between those of the film's equilibria with its two neighbouring solids. In rev-vdW-DF2's tests of this slab with Cl, CO and an adatom, a finer k-mesh than the energies' moved an energy of adsorption by up to 0.008 eV (0.5%), a wider cell (where the site was the same) by 0.005 eV (0.3%), and more held layers by 0.01 eV (0.7%), where the percentages are of those energies' mean size. The clean slab has no moment in rev-vdW-DF2, but r²SCAN+rVV10 has a magnetic state that is 20 meV an atom lower, which isn't used.", "method": "Plane-wave PAW DFT in our DFT code. rev-vdW-DF2 made the structures and vibrations, from starts that learned potentials proposed, and r²SCAN+rVV10, optB88-vdW and RPBE are single points on those structures. optB88-vdW is close kin to rev-vdW-DF2, so their agreement shows little, and RPBE has no dispersion, so it binds large fragments too weakly. A star marks what is adsorbed. Each fragment is alone in its cell on a clean face, where a film that grows is crowded and rough. Energies are electronic, with no zero-point energy unless they say so. The slab is Co48Si48, with its lowest 48 atoms held, in a cell of 1.17 nm² by 22.5 Å, with a dipole correction. Its k-mesh is 2×2 shifted for structures and 3×3 for energies, which are extrapolated from a Gaussian smearing of 0.2 eV. Each energy had a search for lower electronic states. rev-vdW-DF2's also tested for a magnet, and the other methods have spin only where it found one. Wavenumbers are with the slab held still, so by the reduced mass the stretch of a bond to one of its atoms is too low, by up to about half where that atom is much the lighter. Reactants and products are each at their lowest found, and apart, from runs that aren't among those timed here. Free molecules and solids were relaxed in rev-vdW-DF2 too, in cells and meshes of their own, and each method has one cutoff for them and the slab. Atoms count as bonded within 1.22 times the sum of their covalent radii plus 0.1 Å, and hollows of different stacking aren't told apart.", "search": "The learned potential PET-MAD began 18 scans and 40 guesses with the bonds half made, and refined the lowest, which it also tried at 24 other places. Another learned potential climbed from 32 copies of the lowest tops. DFT tried 3 of the lowest paths, and a lower one may exist. Moves between sites and conformers are taken to be faster than the step. One calculator jumped between all these structures, which is the likely cause of any warning on its trajectory's energy.", "known_errors": ["Against 15 barriers of small molecules on Ru, Rh, Ir and NiAl, derived from measurements (three are those of functionals that match molecular beams, one of them RPBE), the mean absolute error was 0.41 eV (46% of the mean size) in rev-vdW-DF2, 0.50 (55%) in r²SCAN+rVV10, 0.35 (39%) in optB88-vdW and 0.16 (18%) in RPBE. On average rev-vdW-DF2 put the 7 from the gas 0.56 eV (77%) too low, the 5 splittings on the surface 0.29 eV (31%) too low and the 3 recombinations 0.28 eV (22%) too high. In rev-vdW-DF2, 29 differences between them of over 0.2 eV (0.87 on average) were 58% off, and 86% had the right sign. So rev-vdW-DF2 missed our pass mark (0.2 eV and 25%, with differences under 50% off and 85% right in sign). RPBE met it. Trends between faces are barely tested. No measured case had a halogen, a precursor or a large ligand, or was on Mo or a silicide.", "A random 162 steps were searched again on PET-MAD alone, about three times as hard and from another seed. In rev-vdW-DF2 its top was over 0.1 eV lower (about 14% of a typical barrier) in 24, and that much higher in 11. Only 10 of the lower ones were converged saddles that lead to the products, and those were at most 0.5 eV lower.", "As a test of the program alone, VASP made r²SCAN+rVV10 single points on the same structures for 1099 steps of smaller fragments without spin. Its barriers differed from our DFT code's by a mean 0.004 eV (0.6% of their mean size), and by at most 0.03."], "outcome": "The top is a saddle that was converged on DFT's forces, with a negative curvature along its mode. DFT relaxations from its two sides gave the structures before and after it. Those could stop at 0.05 eV/Å, so either may be a shelf and no true minimum.", "top_above_the_reactants_eV": {"rev-vdW-DF2": 0.72, "r²SCAN+rVV10": 0.64, "optB88-vdW": 0.81, "RPBE": 0.88, "range": "0.24 eV, 31% of their mean size (0.17 eV without RPBE)"}, "top_above_the_free_molecule_eV": {"rev-vdW-DF2": -1.42, "r²SCAN+rVV10": -1.9, "optB88-vdW": -1.3, "RPBE": -0.84, "range": "1.06 eV, 78% of their mean size (0.60 eV without RPBE)", "signs": "agree"}, "reaction_energy_eV": {"rev-vdW-DF2": 0.56, "r²SCAN+rVV10": 0.45, "optB88-vdW": 0.65, "RPBE": 0.63, "range": "0.20 eV, 35% of their mean size (0.20 eV without RPBE)", "signs": "agree"}, "rates": {"about": "By transition-state theory, at kT/h over the highest in free energy of the top and the two sides, with no tunnelling, diffusion or count of equivalent paths. Where two fragments meet, a constant is per site, and is to be multiplied by both coverages. The adsorbate's atoms vibrate harmonically on a rigid slab, with imaginary modes and those under 50 cm⁻¹ raised to that, which understates the entropy of what is loosely bound.", "°C": [200, 300, 400], "forward": {"rev-vdW-DF2_zero_point_change_to_the_top_eV": -0.03, "rev-vdW-DF2_prefactor_over_the_top_at_300_°C_per_s": "6.5e+11", "log10_rate_constant_per_s": {"rev-vdW-DF2": [4.4, 5.8, 6.7], "r²SCAN+rVV10": [5.3, 6.4, 7.2], "optB88-vdW": [3.5, 5.0, 6.0], "RPBE": [2.8, 4.4, 5.5], "range": [2.5, 2.0, 1.7], "range_without_RPBE": [1.8, 1.4, 1.2]}}, "backward": {"rev-vdW-DF2_zero_point_change_to_the_top_eV": -0.01, "rev-vdW-DF2_prefactor_over_the_top_at_300_°C_per_s": "2.0e+12", "log10_rate_constant_per_s": {"rev-vdW-DF2": [10.7, 11.0, 11.2], "r²SCAN+rVV10": [10.3, 10.7, 10.9], "optB88-vdW": [10.7, 11.0, 11.2], "RPBE": [9.8, 10.3, 10.6], "range": [0.9, 0.7, 0.6], "range_without_RPBE": [0.4, 0.3, 0.3]}}, "from_the_gas": {"about": "Of an ideal gas that is trapped at every collision, and then either leaves or takes this step, on 15 sites a nm².", "collisions_per_site_and_s_at_10_Pa": [9900.0, 9000.0, 8300.0], "log10_chance_per_collision": {"rev-vdW-DF2": [0.0, 0.0, 0.0], "r²SCAN+rVV10": [0.0, 0.0, 0.0], "optB88-vdW": [0.0, 0.0, 0.0], "RPBE": [0.0, 0.0, 0.0], "range": [0.0, 0.0, 0.0], "range_without_RPBE": [0.0, 0.0, 0.0]}}}, "in_rev-vdW-DF2": {"apart": {"SiF2*": "Si to 1 Co and 1 Si", "F*": "F to 1 Si", "SiF*": "Si to 2 Co and 2 Si"}, "along_the_path": {"before": {"eV_against_the_top_on_the_structures_mesh": -0.5, "parting_Si2–F3_Å": 1.62, "bonded": "Si to 2 Co and 2 Si"}, "top": {"eV_against_the_top_on_the_structures_mesh": 0.0, "parting_Si2–F3_Å": 2.15, "bonded": "Si to 2 Co and 2 Si; F to 1 Si"}, "after": {"eV_against_the_top_on_the_structures_mesh": -0.08, "parting_Si2–F3_Å": 2.8, "bonded": "Si to 2 Co and 1 Si; F to 1 Si"}}, "at_the_top": {"bonds_to_the_slab_Å": {"Si2–Co(s)": [2.2, 2.27], "Si2–Si(s)": [2.49, 2.91], "F3–Si(s)": [1.77]}, "own_bonds_Å": {"F1–Si2": 1.61, "Si2–F3": 2.15}, "bader_charge_e": -0.41, "bader_charges_e": {"F1": -0.85, "Si2": 1.32, "F3": -0.87}, "work_function_eV": {"clean": 4.79, "with_it": 5.1}, "d_band_centre_of_the_bonded_atoms_when_clean_eV": -1.2, "largest_move_of_a_slab_atom_Å": 0.16, "wavenumbers_cm-1": "120i 91 117 173 201 227 278 446 846", "structure_Å": "F1 0.00 0.00 2.73; Si2 -0.40 0.66 1.32; F3 1.25 1.96 1.72; Co(s) 0.33 0.42 -0.81; Si(s) -0.74 2.71 -0.72; Si(s) -1.32 -1.23 -0.03; Co(s) -2.13 1.04 0.02; Si(s) 1.93 2.01 0.09"}}, "notes": ["No barrier was sought between the gas and its adsorbed state."], "run_times": ["a search for a fragment's poses with the learned potential PET-MAD (99 atoms): 503 s on 16 vCPUs (AMD EPYC).", "a search for a step's saddles with the learned potential PET-MAD (99 atoms): 1,558 s on 16 vCPUs (AMD EPYC).", "rev-vdW-DF2 search for a saddle and its ends in our DFT code, with the learned potential PET-MAD choosing the steps (99 atoms): 619 s on 16 vCPUs (AMD EPYC).", "rev-vdW-DF2 relaxation of a slab in our DFT code (96 atoms): 26 s on 16 vCPUs (AMD EPYC).", "rev-vdW-DF2 single point on a slab in our DFT code, with a search for lower electronic states, 3 runs (96 to 99 atoms): 20 to 583 s each on 16 vCPUs (AMD EPYC).", "r²SCAN+rVV10 single point on a slab in our DFT code, with a search for lower electronic states, 2 runs (96 to 99 atoms): 135 to 140 s each on 16 vCPUs (AMD EPYC).", "optB88-vdW single point on a slab in our DFT code, with a search for lower electronic states, 2 runs (96 to 99 atoms): 38 to 64 s each on 16 vCPUs (AMD EPYC).", "RPBE single point on a slab in our DFT code, with a search for lower electronic states, 2 runs (96 to 99 atoms): 33 to 38 s each on 16 vCPUs (AMD EPYC).", "searches for saddles and their ends with a learned potential, and not DFT (99 atoms): 35 s on one shared H100.", "rev-vdW-DF2 force constants of an adsorbate by finite differences in our DFT code (99 atoms): 262 s on 16 vCPUs (AMD EPYC)."]}